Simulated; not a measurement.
{"material": "amorphous Mg₃₉Al₃₇Hf₂₄ oxide", "nominal_atomic_percent": {"Al": 15.26, "Hf": 9.9, "Mg": 16.08, "O": 58.76}, "how_its_cells_were_made": "The learned potential PET-MAD-S 1.6 cooled 6 melts of about 102 atoms (starting temperature 3600 to 4400 K) at 79 to 98 K/ps, with its pressure corrected to DFT's, to 45% of their starting temperature, and then to 300 K in a few ps. VASP, in r²SCAN+rVV10 without spin, then relaxed each glass's atoms and volume at 0 K. Springs kept the hot anions from pairing. So fast a quench leaves more disorder than a real glass has, and the composition may really crystallise or unmix.", "cells": 6, "density": {"method": "The volume that VASP's r²SCAN+rVV10 gave after the learned potential's quench.", "known_error": "It was 4% from the measured density (root mean square) in 45 oxide glasses and dense films.", "g_per_cm3": 5.09}, "thermal_conductivity": {"method": "Calculated by the harmonic theory of Allen and Feldman, in r²SCAN+rVV10 without spin, by our plane-wave PAW DFT code. That relaxed each cell's atoms again at its volume, to 0.003 eV/Å, and found its force constants by perturbation theory, at 500 eV and Γ. They were interpolated to 4×4×4 wavevectors, with the long-ranged forces of the Born charges. A mode's diffusivity sums its couplings to the others by the heat flux, and we gave that sum's delta function a Gaussian's standard deviation of 1.3 meV, which is four spacings of the lower half of the modes. The modes have Bose–Einstein statistics, and the structure is frozen at every temperature. Anharmonicity, the long free paths of sound waves, any electrons' heat and a film's interfaces are left out.", "known_error": "It usually reads low, and it failed its check on films. For about 55 bulk oxide glasses at room temperature, it gave a median 0.8 of the measured value, and 0.65 to 1.1 for eight in ten. About a quarter of those were measured as diffusivities, which we multiplied by our own heat capacities. For 19 oxide and nitride films the median was 0.8 too, but that range was 0.5 to 1.6, and it predicted the changes between one laboratory's films no better than assuming none. In–Zn and In–Ga–Zn oxides read 0.45 to 0.75, and no oxide of Hf or Zr could be checked. Other temperatures are nearly unchecked, and the cold values can be much lower still, as Si₃N₄'s was at 100 K.", "numerical_tests": "In tests on three to fourteen oxide cells each, other k-points, a higher cutoff or HSE06 moved the value at 300 K by under 2%. Twice the atoms moved Al₂O₃'s by 2%, and SiO₂'s by −1 ± 8%. VASP's force constants, with our own sum, agreed within 3% in two cells.", "cautions": ["Some of these results are doubtful; see the notes after them."], "at_300_k_w_per_m_k": 1.05, "its_standard_error_over_the_cells": 0.02, "by_cell_at_300_k_w_per_m_k": {"1": 1.08, "2": 0.966, "3": 1.06, "4": 1.12, "5": 1.07, "6": 1.0}, "thermal_diffusivity_at_300_k_mm2_per_s": 0.409, "by_temperature_w_per_m_k": {"100 K": 0.425, "150 K": 0.656, "200 K": 0.832, "250 K": 0.959, "300 K": 1.05, "400 K": 1.17, "500 K": 1.23, "600 K": 1.27}, "notes_on_the_results": {"cautions": ["In cell 5, some interpolated modes away from Γ are imaginary, and are left out."]}}, "minimum_thermal_conductivity": {"method": "Cahill and Pohl's formula, for comparison, with the speeds of sound from Voigt's averages of VASP's r²SCAN+rVV10 elastic constants. For those a learned potential proposed how the ions follow a strain.", "known_error": "For about 75 oxides and nitrides, the value at 300 K was a median 1.0 times the measured one, and 0.7 to 1.6 for eight in ten. Such cells' Young's moduli average about a fifth under the measured ones, so the speeds are probably a tenth low.", "longitudinal_and_transverse_speeds_km_per_s": [6.1, 3.28], "at_300_k_w_per_m_k": 1.2, "at_high_temperature_w_per_m_k": 1.4}, "thermodynamics": {"method": "Our harmonic sums over the same r²SCAN+rVV10 modes of our DFT code, at constant volume.", "known_error": "They weren't checked against measurements. They leave out anharmonicity, expansion, the glass transition and the configurational entropy.", "heat_capacity_j_per_g_k": {"100 K": 0.17, "150 K": 0.282, "200 K": 0.375, "250 K": 0.448, "300 K": 0.504, "400 K": 0.576, "500 K": 0.618, "600 K": 0.644}, "vibrational_entropy_at_300_k_j_per_k_and_mole_of_atoms": 16.2, "zero_point_energy_mev_per_atom": 78.3}, "vibrations": {"method": "Our sums over the same harmonic r²SCAN+rVV10 modes and Allen–Feldman diffusivities of our DFT code, with the cells pooled. A participation ratio is 1 where all atoms share a mode's energy equally.", "known_error": "They weren't checked against measurements. In four cells of various glasses, VASP's wavenumbers agreed within about 5 cm⁻¹ (root mean square). So small a cell describes the lowest band poorly, and overstates a localised mode's participation ratio.", "columns": ["per cent of the modes", "their mean diffusivity in mm²/s", "per cent of the conductivity at 300 K", "their mean participation ratio at Γ", "per cent of the infrared intensity at Γ, by the Born charges of every cell"], "by_wavenumber_per_cm": {"0 to 50": [0.7, 1.542, 3.6, 0.11, 0.1], "50 to 100": [4.6, 0.556, 8.7, 0.15, 0.6], "100 to 150": [6.2, 0.41, 8.6, 0.23, 1.2], "150 to 200": [7.0, 0.464, 10.5, 0.38, 2.5], "200 to 250": [7.8, 0.48, 11.7, 0.43, 3.9], "250 to 300": [8.0, 0.472, 11.3, 0.44, 5.5], "300 to 350": [7.7, 0.445, 9.8, 0.45, 7.1], "350 to 400": [8.0, 0.412, 8.7, 0.44, 8.1], "400 to 450": [7.6, 0.373, 7.0, 0.42, 9.7], "450 to 500": [7.3, 0.339, 5.7, 0.41, 11.5], "500 to 550": [6.6, 0.303, 4.2, 0.38, 9.4], "550 to 600": [5.4, 0.274, 2.8, 0.32, 8.2], "600 to 650": [5.2, 0.255, 2.3, 0.29, 8.5], "650 to 700": [4.4, 0.242, 1.7, 0.26, 5.7], "700 to 750": [3.6, 0.242, 1.2, 0.24, 6.0], "750 to 800": [3.9, 0.224, 1.1, 0.19, 4.6], "800 to 850": [3.2, 0.211, 0.7, 0.16, 3.9], "850 to 900": [2.0, 0.208, 0.4, 0.11, 2.5], "900 to 950": [0.8, 0.17, 0.1, 0.05, 1.1], "950 to 1000": [0.1, 0.031, 0.0, 0.02, 0.2]}}, "dielectric_response": {"method": "Perturbation theory in r²SCAN+rVV10 by our DFT code, on a shifted 2×2×2 mesh, with the ions' part from the harmonic modes at Γ. One soft mode can dominate that part in a cell, so these are medians over every cell.", "known_error": "These weren't themselves checked against measurements. In 356 oxide cells both constants were a median 2% above those of a method in VASP, whose static constant erred by about 25% against measured oxides. That one was 1.6 to 1.8 times too high for five of nine films with much La or Zr, and only 0.4 to 0.6 of the four highest measured constants, those of Nb₂O₅, SrTa₂O₆, LaLuO₃ and a bismuth borate.", "electronic_dielectric_constant": 3.27, "static_dielectric_constant": 12.2, "mean_born_charges_e": {"Al": 2.73, "Hf": 4.44, "Mg": 2.06, "O": -2.03}}, "run_times": ["r²SCAN+rVV10 relaxation, perturbation theory with a field and Allen–Feldman sums in our DFT code, 6 runs (97 to 104 atoms): 426 to 607 s each on 16 vCPUs (AMD EPYC)."]}